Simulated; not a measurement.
{"title": "Electromigration: the electrons' wind on Al as it jumps into a vacancy of Al2Lu", "method": "Plane-wave PAW DFT, at 570 eV with a Fermi–Dirac smearing of 0.1 eV and no spin–orbit coupling, in a cell of 96 sites at the cold lattice. r²SCAN relaxed this named jump's ends, from shaken starts, and its path, by a nudged elastic band of five images that also tried three routes to the side, and searched its start and top for lower electronic states. Other routes through the crystal weren't searched here. On a spline through that band, and with no further relaxation, 9 images (half of them by symmetry) gave self-consistent Hamiltonians on 4×4×4 k-points, which the program projected on s, p and d orbitals on 2×2×2. The highest energy is that of a parabola through the top three. The wind is from our own script, and not from that program. It sets each Hamiltonian into the infinite crystal, solves for the scattered waves at the Fermi level (broadened by 0.06 eV) to all orders, fills them as a current would with one relaxation time for all, and sums their work on the atom and its yielding neighbours. Between images it interpolates the Hamiltonians by a cubic, and takes more points of that wherever the force peaks. PBEsol, RPBE and LAK take the same path, scaled to each one's own volume of the crystal, and start from the same spin state. This is a jump in the bulk, whereas atoms in a thin line mostly move along its boundaries and faces. LAK's energies aren't given.", "our tests": "From cells of 64 sites to ones of 108 or 125, r²SCAN's K changed by 1 to 11% for the own atoms of Al, Cu and Mo, by 9 µΩ·cm (over half of a value near zero) for Rh's, and by 40% for Ni in NiAl. From about 100 sites to twice as many, it changed by 7% for that jump and by 4% for one of Al in CuAl2. Twice as many images changed it by 2% or less for Mn in Cu and Nb in Al3Nb, by 3 and 12 µΩ·cm (17% and nearly all, of values near zero) for Ir in IrAl and Rh in RhSi, and by 6 to 48% for Co in Cu, Rh, Ir, W and Co2Si, whose electronic state seems to switch on the way. A band of 11 images changed it by at most 5% in five crooked jumps, and twice the broadening raised Mo's by 11%. On unrelaxed jumps in PBEsol, a rough second route through the program's own linear response gave the force at the top within about 15% in Cu and Al and 35% in Mo. The single relaxation time is untested, and matters most where electrons and holes nearly cancel.", "lab check": "This method missed its lab check. Against 14 firmly measured effective charges times resistivities, nearly all in noble or simple metals, the main method had the wrong sign in 1 (sodium, whose cold cell distorted), and erred by a factor of 1.7 on average, with a wrong sign counted as tenfold. Against 14 less certain ones it had the wrong sign in 4, and the factor was 3.3. In transition metals its sign was wrong in 3 of 4. Most measurements include the direct force, and laboratories differ severalfold. We found none for Ru, Mo, Rh, Ir, W or a compound.", "host": {"formula": "Al2Lu", "structure": "C15", "space group": "Fd-3m (227)", "a, b and c in r²SCAN, Å": [7.704, 7.704, 7.704]}, "jump": {"sites": "from the Al site to another", "length, Å": 2.72, "in units of a, b and c": [0.25, 0.0, 0.25], "its path, in r²SCAN": "With its copies this jump leads through the whole crystal."}, "result": {"about": "K is the current's work over the whole jump, divided by the jump's length, the charge e and the current density. It's negative where the atom is pushed along the electrons' flow, towards the anode, and K over the metal's resistivity is the wind's part of this jump's effective charge Z*. The field's direct force isn't in it. An element's measured Z* combines all the jumps that carry it through the crystal, and a solute's also has the flow of vacancies around it.", "the wind's coefficient K, in µΩ·cm, for a current along the jump": {"r²SCAN": -194, "PBEsol": -179, "RPBE": -183, "LAK": -207}, "K with the Fermi level 0.05 eV lower and higher, in r²SCAN": [-200, -188], "direction": "As calculated, with the current along the jump, the wind pushes it along the electrons' flow in each method, and their range is 15% of their mean. K's real sign may be the opposite, since this method often had the wrong sign against the few, uncertain measurements in transition metals.", "the size of its mean force at 10 MA/cm², in r²SCAN, eV/µm": 0.19, "the highest energy over the start, with no current, eV": {"r²SCAN": 0.84, "PBEsol": 0.69, "RPBE": 0.69}, "rates": {"about": "The common logarithm of (kT/h) exp(−E/kT), per second, for this jump once the vacancy is there, with the highest energy as E. The prefactor is assumed, so it may be a power of ten or two off. In our tests, larger cells changed such barriers by up to 7%, or by up to about 2.5 powers of ten at 105 °C.", "105 °C": {"r²SCAN": 1.7, "PBEsol": 3.7, "RPBE": 3.7}, "400 °C": {"r²SCAN": 6.9, "PBEsol": 8.0, "RPBE": 8.0}}}, "along the path, in r²SCAN": {"the atom's progress along the jump at each image, Å": [0.07, 0.36, 0.68, 1.02, 1.36, 1.71, 2.05, 2.37, 2.66], "energy at each image, eV": [0.0, 0.14, 0.44, 0.73, 0.84, 0.73, 0.44, 0.14, 0.0], "K in each stretch between images, µΩ·cm": [-128, -151, -229, -294, -294, -229, -151, -128], "its nearest atoms in r²SCAN, Å": {"at the start": ["1 Al at 2.68", "1 Al at 2.69", "2 Al at 2.75", "1 Al at 2.76", "1 Lu at 3.18", "2 Lu at 3.19", "2 Lu at 3.22"], "at the top": ["2 Al at 2.59", "1 Lu at 2.81", "2 Lu at 2.94"]}, "the whole defect's resistivity, µΩ·cm per at.%": {"by our script, with Ziman's formula, along the jump": {"at the start": 27.7, "at the middle image": 36.3}, "at the start, as a mean over directions": {"by that formula": 26.5, "by the program's own solver, in r²SCAN": 24.5}}}, "series": ["The electrons' wind on the host atoms in conductors for wiring"], "structures, in r²SCAN": {"crystal": {"primitive vectors, Å": [[0.0, 3.8518, 3.8518], [3.8518, 0.0, 3.8518], [3.8518, 3.8518, 0.0]], "atoms, Å": ["Lu 3.8518 3.8518 3.8518", "Lu 5.7778 5.7778 5.7778", "Al 0.963 0.963 0.963", "Al 2.8889 0.963 2.8889", "Al 2.8889 2.8889 0.963", "Al 0.963 2.8889 2.8889"], "supercell, in primitive vectors": [[1, 1, 1], [-1, 3, -1], [-1, -1, 3]]}, "the jump's two sites, Å": [[0.963, 0.963, 0.963], [2.8889, 0.963, 2.8889]], "the atom and its nearest at the start, from its first site": ["Al 0.048 -0.021 0.049", "Al 0.047 1.878 1.946", "Al 1.947 1.877 0.05", "Al -1.922 -1.934 0.003", "Al 0.002 -1.935 -1.922", "Al -1.903 0.005 -1.902", "Lu 0.952 -2.929 0.95", "Lu -1.001 -0.977 2.905", "Lu 2.903 -0.978 -1.001", "Lu -2.874 0.954 0.97", "Lu 0.973 0.953 -2.872", "Lu -0.962 2.888 -0.962", "Al 1.906 -1.88 3.804", "Al 3.807 -1.881 1.908", "Al -1.903 3.828 1.92", "Al 1.92 3.827 -1.902", "Al -1.928 -3.856 1.927", "Al 1.927 -3.855 -1.926", "Al -1.923 1.924 3.86", "Al 3.86 1.923 -1.921"], "the atom and its nearest at the top, from its first site": ["Al 0.962 -0.272 0.965", "Al 0.008 1.943 1.918", "Al 1.917 1.942 0.009", "Lu 0.964 -3.078 0.962", "Lu -1.048 -1.012 2.974", "Lu 2.972 -1.011 -1.047", "Al 1.863 -1.884 3.757", "Al -1.832 -1.886 0.062", "Al 0.061 -1.885 -1.833", "Al 3.759 -1.886 1.865", "Al 3.795 0.013 3.795", "Al -1.869 0.014 -1.868", "Lu 0.942 0.969 4.818", "Lu -2.892 0.969 0.985", "Lu 4.819 0.969 0.941", "Lu 0.985 0.969 -2.893", "Lu 2.899 2.93 2.901", "Lu -0.975 2.93 -0.975", "Al -1.933 1.922 3.859", "Al 3.858 1.922 -1.933"]}, "run_times": ["r²SCAN relaxation of the perfect crystal (6 atoms): 14 s on 8 vCPUs (AMD EPYC).", "r²SCAN relaxations and nudged elastic band in the DFT code (95 atoms): 6,908 s on 16 vCPUs (AMD EPYC 9755).", "r²SCAN single points along a jump, with their models in local orbitals, in the DFT code (95 atoms): 1,355 s on 16 vCPUs (AMD EPYC).", "PBEsol stresses of the perfect crystal, for its volume, in the DFT code (6 atoms): 21 s on 8 vCPUs (AMD EPYC).", "PBEsol single points along a jump, with their models in local orbitals, in the DFT code (95 atoms): 1,518 s on 16 vCPUs (Intel Xeon).", "RPBE stresses of the perfect crystal, for its volume, in the DFT code (6 atoms): 22 s on 8 vCPUs (AMD EPYC).", "RPBE single points along a jump, with their models in local orbitals, in the DFT code (95 atoms): 1,624 s on 16 vCPUs (AMD EPYC).", "LAK stresses of the perfect crystal, for its volume, in the DFT code (6 atoms): 20 s on 8 vCPUs (Intel Xeon).", "LAK single points along a jump, with their models in local orbitals, in the DFT code (95 atoms): 1,655 s on 16 vCPUs (AMD EPYC).", "r²SCAN residual resistivity in the DFT code (95 atoms): 257 s on 16 vCPUs (AMD EPYC)."]}